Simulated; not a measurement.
{"formula": "ZnMnSeS", "space_group": "R3m", "property": "band gap and magnetic moments under pressure", "method": {"name": "r²SCAN, from cells of slightly less and more volume with the shape and atoms relaxed, at 0 K", "program": "dft", "known_error": "In our tests of r²SCAN on nine mostly stiff crystals without moments, the gap's dE/d ln V was on average 1.0 eV from the measured one and its dE/dP 7 meV per GPa, though a soft crystal's error per GPa can be many times that, and those tests say nothing of a magnet's slopes."}, "notes": ["The remaining notes are on the crystal's structure and ground state.", "A non-collinear magnetic order, of which none was calculated, may be lower.", "r²SCAN can choose the wrong magnetic order, or give one to a crystal that really has none."], "caution": "Some of these results are doubtful; see the notes after them.", "structure": {"cell": {"a": 3.969, "c": 19.498}, "sites": [["Zn", "3a", 0, 0, 0], ["Mn", "3a", 0, 0, 0.4921], ["Se", "3a", 0, 0, 0.6227], ["S", "3a", 0, 0, 0.12]], "relaxed_in": "r²SCAN", "starting_structure": "a calculated one from the Alexandria database"}, "values": {"gap_slope_with_pressure_meV_per_GPa": null, "gap_slope_with_log_volume_eV": null, "least_direct_gap_slope_with_log_volume_eV": -3.22, "log_moment_slope_with_log_volume": 0.18, "hydrostatic_bulk_modulus_GPa": 63.1}, "ground_state": {"method": "r²SCAN", "program": "dft", "energy_above_hull_meV_per_atom": 18, "band_gap_eV": 2.3, "magnetic_order": "antiferromagnetic"}, "notes_on_the_results": {"notes": ["With 2% less and more volume (steps of 0.02 in ln V), and the shape and atoms relaxed, in the same magnetic order, the pressure changes by +1.31 and −1.21 GPa, which is a bulk modulus of 63.1 GPa. Each 1% of volume changes a by 0.33% and c by 0.33%.", "The r²SCAN gap changes by +38 meV when squeezed and by −64 meV when stretched. Those make no single slope, as the bottom of the conduction bands moves to another k-point when squeezed. The squeezed side alone gives a dE/d ln V of −1.92 eV and the stretched side −3.20, and neither counts as a result.", "The least direct gap changes by +65 meV when squeezed and by −64 meV when stretched, so its dE/d ln V is −3.22 eV and its dE/dP is 51.1 meV per GPa.", "The integral of the spin density's size, which is 1.19 μB per atom, changes by −0.37% when squeezed and by +0.35% when stretched, so d ln m/d ln V is 0.18.", "The remaining notes are on the crystal's structure and ground state.", "In its magnetic order, a distortion strains the crystal by up to 0.4%, which is averaged out in the structure that is given.", "Without a U, the gap in r²SCAN of a compound with moments on an open d shell can be several times too narrow."]}, "run_times": {"this_property": ["r²SCAN relaxation in a fixed cell, 7 runs (8 atoms, 225 k-points, spin-polarised): from 15 s (1 step) to 40 s (4 steps) on 16 vCPUs, summing to 3.0 min.", "r²SCAN single point with band energies, 3 runs (8 atoms, 225 k-points, spin-polarised): from 18 s to 20 s (both of those: bands at 63 k-points) on 16 vCPUs (AMD EPYC), summing to 57 s.", "Together these used 63 vCPU-minutes."]}}